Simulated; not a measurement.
{"material": "GaN with B on 8.33% of the cation sites, as a (0001) film at +1% biaxial strain", "wanted": "its permittivity, stiffness and piezoelectric constants", "series": ["GaN with 4 X on cation sites, in a cell of 48 formula units, as a film at +1% strain: the element X changes", "Wurtzites with 4 B on cation sites, in a cell of 48 formula units, as a film at +1% strain: the host changes", "GaN with n B on cation sites, in a cell of 48 formula units, as a film at +1% strain: the number n changes", "GaN with 4 B on cation sites, in a cell of 48 formula units, as a film: the strain changes"], "method": "Plane-wave PAW DFT in our DFT code, at 0 K, in a neutral periodic cell of 48 formula units, Ga44B4N48, with a smooth cutoff centred at 570 eV (510 in HSE06). Structures were searched with the learned potential PET-MAD, and relaxed on the forces of r²SCAN+rVV10. The cations are in one fixed quasi-random arrangement. The film is a bulk cell with no surfaces, whose plane is held at this strain from the same composition's stress-free wurtzite phase (positive is tensile). Its height is free. Values in r²SCAN, PBEsol and LDA are each relaxed again in that functional, on its own lattice. Gaps are between the last filled and the first empty level on four k-points that include Γ, after a search for lower electronic states, and HSE06's are on the r²SCAN+rVV10 structures. Optical permittivities and Born charges are by perturbation theory, on k-points that our DFT code refines. The ions' harmonic response, the stiffness and the Berry phases are by finite differences on a shifted 2×2×2 k-mesh.", "definitions": "Permittivities are relative and at fixed strain, stiffnesses are at fixed field, and piezoelectric constants are the proper ones. All are those of one domain, with no part from moving walls, hopping defects or a change of phase. Axis 3 is c, from a cation to the anion that it bonds along c, and the tensors are averaged about it. d33f = e33/C33 and e31f = e31 − e33·C13/C33 are a clamped film's, kt² = e33²/(e33² + ε₀·ε33·C33), and the sound speed is the longitudinal one at open circuit. Stiffnesses are the slopes of the stress in the strained state, and C13 is that of σ3. The effective polar frequency is that at which one vibration with all the Born charges' strength would give the ions' part of the permittivity. The shifts are means along axis 3, for a field or a strain along it, and linearity is tested only there. Coordinations are Hoppe's effective ones.", "known_errors": ["Mean errors of r²SCAN+rVV10 against measurements at room temperature, with marks that were set beforehand: undoped wurtzites' stiffness, 5% on 15 values (mark 10%); undoped wurtzites' piezoelectric constants, 17% on 6 values (mark 20%); undoped wurtzites' static permittivity, 8% on 5 values (mark 15%); d33 in wurtzite alloys other than AlScN, 57% on 4 values (mark 30%), which misses; their gain in d33, 37% on 6 changes with doping (mark 50%); wurtzites' optical permittivity, 12% on 11 values (mark 10%) and 37% on 5 changes with doping (mark 50%), which misses.", "For GaN alone, the sizes were off by these amounts: static permittivity +0 to +1% (2 values); stiffness −2 to +5% (5 values); optical permittivity +1% (1 value).", "Most alloys' measured values are films' or resonators', and laboratories differ by up to about half, so that error may not all be the method's. Strained films, GaN's piezoelectric constants and hosts other than AlN, GaN and ZnO weren't checked against measurements.", "Against denser k-meshes, in three alloys, the semilocal permittivities, stiffnesses and e33 moved by 0.2% at most, and the shears' e by under 2%.", "In 8 polar cells VASP, along our DFT code's patterns of shifts, differed on average by 12.6% in the ions' part of ε33, 1.2% in e33 and 0.3% in C33.", "In 12 nitride alloys, the standard deviation between two or three quasi-random arrangements was 0 to 8% in e33, 1 to 12% in d33f and 0 to 5% in ε33."], "phases": {"wurtzite": {"static_permittivity_33": {"r²SCAN+rVV10": 10.97, "r²SCAN": 11.07, "PBEsol": 11.53, "LDA": 11.02}, "static_permittivity_11": {"r²SCAN+rVV10": 10.1, "r²SCAN": 10.18, "PBEsol": 10.6, "LDA": 10.16}, "optical_permittivity_33": {"r²SCAN+rVV10": 5.54, "r²SCAN": 5.54, "PBEsol": 6.02, "LDA": 5.82}, "optical_permittivity_11": {"r²SCAN+rVV10": 5.46, "r²SCAN": 5.45, "PBEsol": 5.91, "LDA": 5.72}, "e33_C_per_m2": {"r²SCAN+rVV10": 0.76, "r²SCAN": 0.69, "PBEsol": 0.76, "LDA": 0.83}, "e31_C_per_m2": {"r²SCAN+rVV10": -0.28, "r²SCAN": -0.25, "PBEsol": -0.29, "LDA": -0.33}, "e15_C_per_m2": {"r²SCAN+rVV10": -0.19, "r²SCAN": -0.16, "PBEsol": -0.2, "LDA": -0.23}, "d33f_pm_per_V": {"r²SCAN+rVV10": 1.91, "r²SCAN": 1.75, "PBEsol": 2.01, "LDA": 2.04}, "e31f_C_per_m2": {"r²SCAN+rVV10": -0.47, "r²SCAN": -0.41, "PBEsol": -0.48, "LDA": -0.54}, "thickness_coupling_kt2_percent": {"r²SCAN+rVV10": 1.5, "r²SCAN": 1.2, "PBEsol": 1.5, "LDA": 1.7}, "C33_GPa": {"r²SCAN+rVV10": 399, "r²SCAN": 394, "PBEsol": 379, "LDA": 406}, "C11_GPa": {"r²SCAN+rVV10": 365, "r²SCAN": 361, "PBEsol": 345, "LDA": 368}, "C12_GPa": {"r²SCAN+rVV10": 124, "r²SCAN": 120, "PBEsol": 116, "LDA": 126}, "C13_GPa": {"r²SCAN+rVV10": 99, "r²SCAN": 96, "PBEsol": 93, "LDA": 100}, "C44_GPa": {"r²SCAN+rVV10": 105, "r²SCAN": 106, "PBEsol": 99, "LDA": 105}, "sound_speed_along_c_km_per_s": {"r²SCAN+rVV10": 8.22, "r²SCAN": 8.19, "PBEsol": 8.04, "LDA": 8.21}, "gap_eV": {"r²SCAN+rVV10": 2.5, "r²SCAN": 2.49, "PBEsol": 2.03, "LDA": 2.27, "HSE06": 3.39}, "lattice_constants_A": {"r²SCAN+rVV10": [3.156, 5.068], "r²SCAN": [3.163, 5.079], "PBEsol": [3.161, 5.077], "LDA": [3.132, 5.034]}, "what_explains_them_in_r²SCAN+rVV10": {"c_over_a": 1.606, "mean_u": 0.3792, "least_and_most_buckling_of_a_column_A": [0.55, 0.76], "volume_per_cation_site_A3": 21.86, "density_g_per_cm3": 5.986, "by_element": {"Ga": {"coordination": 4.0, "bond_A": 1.948, "bader_charge_e": 1.66, "born_charge_11_33_e": [2.64, 2.77], "shift_against_N_pm_per_MV_per_cm": 0.24, "shift_against_N_pm_per_percent_of_strain": 0.89}, "B": {"coordination": 4.0, "bond_A": 1.659, "bader_charge_e": 2.19, "born_charge_11_33_e": [2.39, 2.4], "shift_against_N_pm_per_MV_per_cm": 0.24, "shift_against_N_pm_per_percent_of_strain": -0.4}, "N": {"coordination": 3.7, "bond_A": 1.899, "bader_charge_e": -1.7, "born_charge_11_33_e": [-2.62, -2.74]}}, "mean_stress_in_the_plane_GPa": 4.5, "effective_polar_frequency_11_33_per_cm": [552, 532], "ions'_part_of_the_permittivity_33": {"linear": 5.43, "between fields of ±1 MV/cm": 5.43}, "with_the_ions_clamped": {"e33_C_per_m2": -0.83, "C33_GPa": 473}, "ions'_part_of_e33_C_per_m2": {"linear": 1.59, "between strains of ±0.5%": 1.59}}}}, "changes": {"from": "GaN with B on 8.33% of the cation sites, as a (0001) film at 0% biaxial strain", "the wurtzite phase's static permittivity along c": {"r²SCAN+rVV10": 0.05, "r²SCAN": 0.03, "PBEsol": 0.09, "LDA": 0.09, "methods_agree_on_the_sign": "too close to tell"}, "the wurtzite phase's e33, in C/m²": {"r²SCAN+rVV10": 0.16, "r²SCAN": 0.18, "PBEsol": 0.14, "LDA": 0.14, "methods_agree_on_the_sign": "yes"}, "the wurtzite phase's d33 with its plane clamped, in pm/V": {"r²SCAN+rVV10": 0.48, "r²SCAN": 0.5, "PBEsol": 0.46, "LDA": 0.43, "methods_agree_on_the_sign": "yes"}, "the wurtzite phase's thickness coupling kt², in %": {"r²SCAN+rVV10": 0.6, "r²SCAN": 0.5, "PBEsol": 0.6, "LDA": 0.6, "methods_agree_on_the_sign": "yes"}, "the wurtzite phase's C33, in GPa": {"r²SCAN+rVV10": -18, "r²SCAN": -16, "PBEsol": -18, "LDA": -20, "methods_agree_on_the_sign": "yes"}}, "r²SCAN+rVV10_structure_of_the_wurtzite_phase": {"cell_A": [[9.469, 0.0, 0.0], [0.0, 10.934, 0.0], [0.0, 0.0, 10.137]], "fractional_positions": {"Ga": "0.0008 0.9975 0.0009; 0.1685 0.2500 0.0006; 0.9987 0.1668 0.2500; 0.1737 0.4176 0.2561; 0.0066 0.0005 0.5006; 0.1745 0.2472 0.5001; 0.9998 0.1658 0.7517; 0.1748 0.4164 0.7430; 0.0015 0.4994 0.0005; 0.1695 0.7504 0.0003; 0.9958 0.6668 0.2503; 0.1728 0.9179 0.2572; 0.0084 0.5023 0.5013; 0.1760 0.7472 0.5012; 0.9988 0.6675 0.7515; 0.1720 0.9170 0.7433; 0.3344 0.9997 0.9983; 0.4982 0.2559 0.9927; 0.3378 0.1626 0.2549; 0.4978 0.4249 0.2535; 0.4927 0.2544 0.5049; 0.3365 0.1697 0.7440; 0.3354 0.4987 0.9904; 0.5021 0.7484 0.0055; 0.3390 0.6592 0.2554; 0.4997 0.9133 0.2563; 0.4956 0.7469 0.4935; 0.3393 0.6581 0.7437; 0.4971 0.9163 0.7433; 0.6641 0.0003 0.0000; 0.8326 0.2517 0.0015; 0.6645 0.1702 0.2501; 0.8294 0.4254 0.2517; 0.6582 0.0036 0.5008; 0.8334 0.2528 0.5006; 0.6635 0.1741 0.7506; 0.8263 0.4178 0.7499; 0.6605 0.5028 0.9990; 0.8275 0.7471 0.0063; 0.8274 0.9119 0.2517; 0.6545 0.5022 0.4986; 0.8293 0.7486 0.4943; 0.6606 0.6610 0.7487; 0.8299 0.9147 0.7497", "B": "0.3353 0.9990 0.5028; 0.5002 0.4168 0.7422; 0.3405 0.4944 0.5036; 0.6643 0.6667 0.2527", "N": "0.9994 0.9951 0.1936; 0.1700 0.2488 0.1938; 0.0020 0.1696 0.4401; 0.1940 0.4243 0.4514; 0.9992 0.9977 0.6906; 0.1659 0.2484 0.6890; 0.9997 0.1662 0.9429; 0.1668 0.4160 0.9347; 0.0038 0.4988 0.1929; 0.1707 0.7499 0.1942; 0.0034 0.6707 0.4400; 0.1929 0.9249 0.4503; 0.9996 0.4998 0.6913; 0.1700 0.7462 0.6908; 0.9986 0.6684 0.9439; 0.1685 0.9170 0.9354; 0.3371 0.9977 0.1869; 0.4995 0.2575 0.1875; 0.3367 0.1430 0.4487; 0.4749 0.4250 0.4443; 0.3358 0.0032 0.6645; 0.4998 0.2746 0.6961; 0.3341 0.1656 0.9352; 0.4987 0.4192 0.9088; 0.3339 0.4991 0.1801; 0.5206 0.7391 0.2017; 0.3348 0.6387 0.4495; 0.4760 0.9247 0.4485; 0.3548 0.4882 0.6735; 0.5010 0.7493 0.6832; 0.3357 0.6668 0.9365; 0.4990 0.9144 0.9364; 0.6637 0.0012 0.1922; 0.8316 0.2554 0.1920; 0.6620 0.1728 0.4414; 0.8318 0.4221 0.4431; 0.6641 0.0049 0.6909; 0.8340 0.2509 0.6908; 0.6656 0.1680 0.9408; 0.8302 0.4193 0.9419; 0.6628 0.5233 0.1969; 0.8087 0.7375 0.1995; 0.6634 0.6675 0.4150; 0.8314 0.9194 0.4420; 0.6424 0.4888 0.6922; 0.8280 0.7455 0.6861; 0.6648 0.6669 0.9365; 0.8317 0.9144 0.9422"}}, "run_times": ["one phase's search with PET-MAD, and its r²SCAN+rVV10 relaxations in our DFT code (96 atoms): 140 s on 4 vCPUs (AMD EPYC).", "one phase's search with PET-MAD, and its r²SCAN+rVV10 relaxations in our DFT code (96 atoms): 143 s on 8 vCPUs (Intel Xeon).", "one phase's r²SCAN+rVV10 relaxations in our DFT code as a clamped film, with starts and steps from PET-MAD (96 atoms): 92 s on 8 vCPUs (AMD EPYC).", "r²SCAN+rVV10 relaxations and responses to fields and strains, for 1 phase, in our DFT code (96 atoms): 110 s on one H200.", "the phases relaxed again in r²SCAN, in our DFT code, with steps from PET-MAD (96 atoms): 91 s on 8 vCPUs (AMD EPYC).", "r²SCAN relaxations and responses to fields and strains, for 1 phase, in our DFT code (96 atoms): 67 s on one H200.", "the phases relaxed again in PBEsol, in our DFT code, with steps from PET-MAD (96 atoms): 76 s on 8 vCPUs (AMD EPYC).", "PBEsol relaxations and responses to fields and strains, for 1 phase, in our DFT code (96 atoms): 69 s on one H200.", "the phases relaxed again in LDA, in our DFT code, with steps from PET-MAD (96 atoms): 69 s on 8 vCPUs (AMD EPYC).", "LDA relaxations and responses to fields and strains, for 1 phase, in our DFT code (96 atoms): 52 s on one H200.", "HSE06 single points in our DFT code, with a search for lower electronic states (96 atoms): 14 s on one H200."]}